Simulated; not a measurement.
{"formula": "Cd4TeSe3", "space_group": "R3m", "property": "point defect", "of": {"defect": "Se on Cd's site", "site": ["Cd", "3a", 0, 0, 0.4943]}, "method": {"name": "HSE06 supercell at one k-point, with the atoms held where r²SCAN+rVV10 left them after a search in PBEsol, and corrected for its size", "program": "VASP 6.6.1, with our DFT code for the band gap and the permittivities, and pydefect 0.10.1 for the correction", "known_error": "This sort of defect wasn't checked systematically, but donors' levels deeper than 0.1 eV were 0.3 eV from measured ones on average, and anion vacancies' 0.5 eV."}, "notes": ["The remaining notes are on the crystal's structure and ground state.", "The ground state's two gaps alone don't show whether spin–orbit coupling has inverted the bands.", "With spin–orbit coupling a gap in r²SCAN+rVV10 is usually too narrow, unless the bands are inverted, so it needn't be nearer the real one than the gap without."], "caution": "Some of these results are doubtful; see the notes after them.", "values": {"host_band_gap_eV": 0.92, "stable_charges": [0], "further_charges_may_be_stable": true, "transition_levels": []}, "structure": {"cell": {"a": 4.388, "c": 42.991}, "sites": [["Cd", "3a", 0, 0, 0], ["Cd", "3a", 0, 0, 0.2419], ["Cd", "3a", 0, 0, 0.4943], ["Cd", "3a", 0, 0, 0.747], ["Te", "3a", 0, 0, 0.3074], ["Se", "3a", 0, 0, 0.0612], ["Se", "3a", 0, 0, 0.5559], ["Se", "3a", 0, 0, 0.8085]], "relaxed_in": "r²SCAN+rVV10", "starting_structure": "a calculated one from the Alexandria database"}, "ground_state": {"method": "r²SCAN+rVV10", "program": "our DFT code", "energy_above_hull_meV_per_atom": 14, "magnetic_order": "none"}, "notes_on_the_results": {"notes": ["Charges from +4 to −2 were calculated, in a supercell of 56 atoms whose images lie 11.6 Å apart. There, at one mean-value k-point, away from Γ, VASP relaxed 29 defect structures with PBEsol, and then, with r²SCAN+rVV10, the best at each charge that the defect held. A relaxation stops, often at its first step in the second functional, once it is predicted to gain under 4 meV more in the first or 8 meV in the second, and that gain is counted. One that runs out of steps may have up to 50 meV left. The size correction (after Kumagai and Oba) uses a static permittivity of 9.8 to 10.0 by axis, from our DFT code's perturbation theory with r²SCAN. That functional gives this crystal a direct gap of only 0.53 eV, so the permittivity is a rough one, from a coarse k-mesh that avoids the points of high symmetry. Of three sites it is on the one that is lowest at a charge of +4, by 0.43 and 0.47 eV in PBEsol. Its other charges were started only there, and on another site its levels may differ. Of the four sites that Cd has, only three were calculated.", "VASP then ran HSE06 on four of the defect's structures and on the perfect cell, with the atoms held. Those are the states that were stable in r²SCAN or might become so, and the hybrid hasn't tested any other charge. The valence-band top is the perfect cell's highest level, moved by r²SCAN's step from its k-point to the true top, and the gap of 0.9 eV is HSE06's by our DFT code. These values leave out spin–orbit coupling, which narrows the ground state's gap by 0.26 eV.", "The defect seems to be neutral at every Fermi level, with no level found in the gap. No positive state was found to be stable in the gap (though the crossing (+1/0) lies only 0.17 eV inside the valence band). No negative state was found to be stable in the gap (though the crossing (0/−1) lies only 0.18 eV inside the conduction band).", "Counting from the valence-band top, the study from r²SCAN+rVV10's energies, in the same gap, has no level in the gap.", "At a charge of 0, it has 3 Se at 2.53 to 2.62 Å, where Cd had 4 Se at 2.66 Å (of which 1 Se is now 3.53 Å away), and lies 1.0 Å off the site.", "Places off the site weren't searched at a charge of +4, and so small an ion may lie lower at one. Only the nearest neighbours are listed, so longer bonds may be left out.", "The study in r²SCAN has these doubts, which the hybrid hasn't tested. A separate search, for the crystal's doping limits, found this defect lower, with a formation energy at the valence-band top of 1.72 eV at a charge of +2 and 1.62 eV at +1, though perhaps on another site. So a stable charge or a level may be missing or wrong here.", "The remaining notes are on the crystal's structure and ground state.", "Another structure of this formula, one from the Materials Project in space group Pmm2, lies 6 meV per atom below the crystal.", "In r²SCAN+rVV10, a gap as narrow as this crystal's is often half the real one, or less."]}, "run_times": {"this_property": ["Our DFT code, r²SCAN single point, 2 runs (8 atoms): 10 s (49 k-points) and 12 s (196 k-points) on 4 vCPUs (AMD EPYC).", "Our DFT code, r²SCAN single point with band energies, 3 runs (8 atoms): from 11 s (100 k-points, bands at 4 k-points) to 22 s (98 k-points, bands at 59 k-points) on 4 vCPUs (AMD EPYC), summing to 45 s.", "Our DFT code, HSE06 single point (8 atoms, 100 k-points): 40 min on 16 vCPUs (AMD EPYC).", "Our DFT code, r²SCAN DFPT permittivity and Born charges with their ground state (8 atoms, 49 k-points): 7.3 min on 4 vCPUs (AMD EPYC).", "Our DFT code, r²SCAN DFPT Γ-point phonons with their ground state (8 atoms, 49 k-points): 9.7 min on 16 vCPUs (AMD EPYC).", "pydefect, finite-size charge corrections, 30 runs: 2 to 3 s each on 4 vCPUs, summing to 67 s.", "Its runs, timed or not, include those on the perfect crystal, and the semilocal search for the defect's structures."]}}